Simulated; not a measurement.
{"formula": "GdCoC", "space_group": "P4_2/mmc", "property": "altermagnetism and spin splitting", "method": {"name": "r²SCAN", "program": "dft", "known_error": "Its classing of a given order agreed with a second analysis for all 137 antiferromagnets in our tests, so it is as sure as the calculated order and structure."}, "notes": ["The remaining notes are on the crystal's structure and ground state.", "r²SCAN can give a metal moments that are too large, or that the real one lacks, and can choose the wrong order."], "structure": {"cell": {"a": 3.643, "c": 7.082}, "sites": [["Gd", "2e", 0, 0, 0.25], ["Co", "2b", 0.5, 0.5, 0], ["C", "2c", 0, 0.5, 0]], "relaxed_in": "r²SCAN", "starting_structure": "a calculated one from the Materials Project"}, "values": {"is_altermagnet": false, "largest_spin_moment_within_a_sphere_μB": 6.95, "best_other_order_less_best_altermagnet_meV_per_magnetic_atom": -63}, "ground_state": {"method": "r²SCAN", "program": "dft", "energy_above_hull_meV_per_atom": 0, "magnetic_order": "antiferromagnetic"}, "notes_on_the_results": {"notes": ["In the calculated order, Co spins are opposed in all of the Co–Co pairs at 3.54 Å and in all at 3.64 Å. In the calculated order, Gd spins are parallel out to 3.54 Å, and opposed in all of the Gd–Gd pairs at 3.64 Å and in all at 5.08 Å. The real crystal's pattern can be another.", "It isn't an altermagnet, since a translation takes one spin's atoms to the other's, which makes the two spins' bands the same at every k-point. Of the orders that were searched, the best altermagnet lies 63 meV per Gd or Co atom higher. That compares the best order of each sort on the structure and k-points of the search's rougher runs, and so leaves out what each gains by relaxing."]}}